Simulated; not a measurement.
{"formula": "Ta2PtSe6", "space_group": "C2/m", "property": "relaxed structure and formation energy", "method": {"name": "r²SCAN+rVV10", "program": "our DFT code", "known_error": "On layered crystals in our tests, it missed measured formation enthalpies by 0.08 eV per atom and volumes by 1.9% on average. Its competing phases and elements may have used any of our builds. Put on one zero, their energies agreed within 0.13 meV per atom in nine of ten, but about one magnetic run in fifty ended in another state."}, "notes": ["The values with spin–orbit coupling rest on a further run, with no atom moved. All the others leave it out. In our tests on six compounds, our DFT code and VASP differed by 0.01 eV per atom on average in the coupling's effect on the formation energy.", "The hull is built from a list of measured and predicted phases of these elements, in the same method. Most of those were relaxed by a learned potential and then loosely by DFT, which in a few left the potential's cell as it was.", "In our tests the cohesive energies of 22 transition metals missed by 0.4 eV per atom on average, and a compound carries its elements' errors in proportion.", "The states at the Fermi level are averaged over about 0.1 eV.", "A label such as Se1 counts that element's sites, in the structure's order.", "The formation energy is relative to fcc Pt, bcc Ta and trigonal Se.", "Our list of phases has no other structure of this formula, so none was compared."], "caution": "Some of these results are doubtful; see the notes after them.", "structure": {"cell": {"a": 12.626, "b": 3.389, "c": 10.492, "beta": 116.66}, "sites": [["Pt", "2a", 0, 0, 0], ["Ta", "4i", 0.3205, 0, 0.71], ["Se", "4i", 0.0073, 0, 0.2382], ["Se", "4i", 0.2171, 0, 0.1262], ["Se", "4i", 0.3391, 0, 0.4594]], "relaxed_in": "r²SCAN+rVV10", "before_relaxation": {"source": "a calculated one, made by putting other elements into a structure from the Materials Project or the Crystallography Open Database and relaxing it with the learned potential PET-OMat", "space_group": "C2/m", "cell": {"a": 16.025, "b": 3.429, "c": 11.623, "beta": 126.03}, "sites": [["Pt", "2a", 0, 0, 0], ["Ta", "4i", 0.327, 0, 0.7087], ["Se", "4i", 0.0283, 0, 0.2329], ["Se", "4i", 0.1898, 0, 0.1328], ["Se", "4i", 0.3207, 0, 0.4665]]}}, "values": {"formation_energy_eV_per_atom": -0.783, "energy_above_hull_meV_per_atom": 0, "cohesive_energy_eV_per_atom": 5.12, "band_gap_eV": 0.0, "states_at_fermi_level_per_eV_per_atom": 0.15, "unenhanced_sommerfeld_coefficient_mJ_per_K2_per_mol_of_atoms": 0.35, "density_g_per_cm3": 8.53, "volume_Å3_per_atom": 22.29, "magnetic_order": "none", "formation_energy_with_spin_orbit_eV_per_atom": -0.772, "band_gap_with_spin_orbit_eV": 0.0, "states_at_fermi_level_with_spin_orbit_per_eV_per_atom": 0.16, "dimensions_of_bonding": 2, "is_polar": false, "nearest_neighbours_Å": {"Pt–Se": 2.45, "Ta–Se": 2.6}, "neighbours": {"Pt": "4 Se (2 at 2.45 and 2 at 2.46 Å) and 4 Ta at 3.33 Å [PtSe₄ square, angles 86 to 94°]", "Ta": "7 Se at 2.60 to 2.74 Å and 2 Pt at 3.33 Å", "Se1": "1 Pt at 2.46 Å and 2 Ta at 2.61 Å", "Se2": "1 Pt at 2.45 Å, 2 Ta at 2.60 Å and 1 Se at 3.12 Å", "Se3": "3 Ta (2 at 2.62 and 1 at 2.74 Å) and 1 Se at 3.12 Å"}, "shortest_distances_of_other_pairs_Å": {"Pt–Pt": 3.39, "Ta–Ta": 3.39}, "lowest_mixture_of_other_formulas": [{"formula": "Ta2Pt3Se8", "space_group": "Pbam", "share_of_atoms": 0.481, "formation_energy_eV_per_atom": -0.715, "structure_is_from": "the Materials Project"}, {"formula": "TaSe3", "space_group": "P2_1/m", "share_of_atoms": 0.296, "formation_energy_eV_per_atom": -0.762, "structure_is_from": "the Materials Project"}, {"formula": "TaSe2", "space_group": "P6_3/mmc", "share_of_atoms": 0.222, "formation_energy_eV_per_atom": -0.938, "structure_is_from": "the Materials Project"}], "energy_above_that_mixture_meV_per_atom": -4}, "notes_on_the_results": {"notes": ["DFT reaches this structure both by itself and after a learned potential has taken the relaxation's first steps. No distortion of lower symmetry was looked for, except any that an order of spins or orbitals brings, so the crystal may be unstable against one.", "The crystal's relaxation moved far from the starting structure.", "Through its 4 Se, Pt shares edges with 4 Ta. Through its 7 Se, Ta shares faces with 2 Ta, and edges with 2 Pt and 2 Ta.", "The strongest bonds, judged by their lengths, form layers, and the shortest contact between those is Se–Se at 3.54 Å.", "No lower state came from starting with parallel spins.", "It has no gap, as the valence and conduction bands overlap, by at least 0.47 eV.", "With spin–orbit coupling it has no gap, as the valence and conduction bands overlap by at least 0.49 eV. Without it there is none, as they overlap by at least 0.47 eV. The two overlaps come from different k-points, so a change in them needn't all be the coupling's."]}, "run_times": {"relaxation_and_ground_state": ["Our DFT code, r²SCAN+rVV10 single point, 2 runs (9 atoms, spin-polarised): 15 s (54 k-points) and 17 s (48 k-points) on 4 vCPUs (AMD EPYC).", "Our DFT code, r²SCAN+rVV10 single point, 3 runs (9 atoms, 225 k-points, light settings): from 7 s to 11 s (spin-polarised) on 16 vCPUs (AMD EPYC), summing to 28 s.", "Our DFT code, r²SCAN+rVV10 relaxation, 4 runs (9 atoms): from 11 s (225 k-points, 8 steps) to 21 s (432 k-points, 4 steps) on 16 vCPUs (AMD EPYC), summing to 56 s.", "Our DFT code, r²SCAN+rVV10 single point with band energies, 4 runs (9 atoms, 225 k-points): from 10 s (bands at 45 k-points) to 36 s (bands at 1,007 k-points) on 16 vCPUs (AMD EPYC), summing to 72 s.", "Our DFT code, r²SCAN+rVV10 single point with density of states (9 atoms, 108 k-points, 864-point k-mesh for the density of states): 16 s on 16 vCPUs (AMD EPYC).", "Our DFT code, r²SCAN+rVV10+SOC single point with density of states (9 atoms, 108 k-points, 864-point k-mesh for the density of states): 43 s on 16 vCPUs (AMD EPYC).", "Our DFT code, r²SCAN+rVV10+SOC single point with band energies (9 atoms, 108 k-points, bands at 12 k-points): 14 s on 16 vCPUs (AMD EPYC).", "Together these used 63 vCPU-minutes."]}}